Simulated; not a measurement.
{"formula": "Lu2O3", "space_group": "Ia-3", "property": "relaxed structure and ground state", "method": {"name": "LDA", "program": "dft", "in_general": "The crystal is relaxed with density functional theory in a plane-wave PAW code, using LDA, the local density approximation, with spin. DFT starts from a learned potential's guess (PET-MAD or PET-OMat) where that lies near the starting structure, and from the starting structure too where the guess goes far. A few collinear magnetic orders are tried wherever a moment survives, and the relaxation keeps the starting symmetry unless such an order lowers it. All this is at 0 K, for perfectly ordered crystals, without zero-point energy, spin–orbit coupling, a Hubbard U or long-range dispersion forces.", "caveats": ["Its PAW files were made for PBE, and in tests two programs' LDA formation energies typically differed by 0.01 eV per atom, and by 0.02 in oxides."]}, "structure": {"cell": {"a": 10.209}, "sites": [["Lu", "8a", 0, 0, 0], ["Lu", "24d", 0.2832, 0, 0.25], ["O", "48e", 0.0976, 0.1418, 0.6297]], "relaxed_in": "LDA", "starting_structure": "a published one from the Crystallography Open Database, whose coordinates are uncertain", "before_relaxation": {"space_group": "Ia-3", "cell": {"a": 10.396}, "sites": [["Lu", "8a", 0, 0, 0], ["Lu", "24d", 0.28, 0, 0.25], ["O", "48e", 0.105, 0.135, 0.63]]}}, "values": {"volume_Å3_per_atom": 13.3, "density_g_per_cm3": 9.94, "formation_energy_eV_per_atom": -3.898, "band_gap_eV": 3.57, "least_direct_gap_eV": 3.57, "magnetic_order": "none"}, "measured": ["Measured at an unlisted temperature: a = 10.396 Å (Bommer, Zeitschrift für anorganische und allgemeine Chemie 241, 273, 1939; COD 1537844). Cells that old were often given in kX units, and so may be 0.2% too short. The relaxed volume is 5.3% smaller. Only the cell is compared, since that entry's coordinates are uncertain."], "notes_on_the_results": {"notes": ["Relaxed Lu₂O₃: space group Ia-3, 40 atoms in the primitive cell, 13.30 Å³ per atom, 9.94 g/cm³", "Neighbours: Lu1 has 6 O at 2.20 Å [LuO₆ octahedron, angles 80 to 100°]. Lu2 has 6 O (2 at 2.16, 2 at 2.18 and 2 at 2.25 Å). O has 4 Lu at 2.16 to 2.25 Å. The shortest Lu–Lu distance is 3.38 Å.", "Formation energy: −3.898 eV per atom, from hcp Lu (space group P6_3/mmc) and O₂ molecules.", "Magnetism: no moments survive from a start with parallel spins.", "Band gap (LDA): 3.57 eV, direct, at Γ."]}, "run_times": {"this_calculation": ["The learned potential PET-MAD, first guess at the structure, which DFT may not use (40 atoms): 10 s on 4 vCPUs (Intel Xeon).", "LDA single point, 2 runs (40 atoms): 17 s (3×3×3 k-mesh, spin-polarised) and 24 s (5×5×5 k-mesh) on 4 vCPUs (AMD EPYC).", "LDA relaxation (40 atoms, 3×3×3 k-mesh, 5 steps): 15 s on 16 vCPUs (AMD EPYC).", "LDA single point with band energies (40 atoms, 3×3×3 k-mesh, bands at 25 k-points): 27 s on 16 vCPUs (AMD EPYC).", "LDA single point with band energies (40 atoms, 3×3×3 k-mesh, bands at 2 k-points): 14 s on 4 vCPUs (AMD EPYC).", "Together these used 16 vCPU-minutes."]}}